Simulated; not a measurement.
{"formula": "AgAuSb", "space_group": "F-43m", "property": "orbital make-up of the electronic states", "method": {"name": "r²SCAN, with Löwdin's projections of the states", "program": "our DFT code", "known_error": "In our tests on 61 crystals, our DFT code and VASP agreed within 0.05 eV on a centre and 1 point on a share nine times in ten, but another choice of orbitals often changes a share by 10 to 60% of itself, and typically moves a centre by 0.1 eV, or by 0.3 for an early metal's d and 0.7 for a metal's p."}, "notes": ["Our DFT code projects the states on free atoms' orbitals, made orthogonal by Löwdin's method, and our own script averages over energy, so counts and shares are approximate.", "A shell's centre is the mean energy of the middle 80% of its filled states, over all its element's atoms, and its marks are the means around their 10% and 90% points. Its count includes its share of the bonds, so a formally empty shell has one too.", "Energies are from the Fermi level, and states are counted down to −12 eV, or −17 for Sb 5s and Sb 5p. A shell may have gaps between its marks, so its centre is a mean and needn't be a level. Weight in a distant band can pull a mark far out, and the centre too.", "Densities of states are of both spins, and are converged to about 5%, except beside narrow peaks and in dips. Those at the Fermi level are averaged over about 0.1 eV, so beside a steep edge they take in its tail.", "The rest of the states lies in shells that aren't named, such as most elements' outer s, or in no orbital, as between the atoms. Most metals' empty p shells aren't projected on, so their neighbours' counts and shares take in part of that weight.", "These states are calculated without spin–orbit coupling, which would split Au 5d and Sb 5p."], "values": {"filled_shells": {"Ag 4d": {"electrons_per_atom": 9.9, "centre_eV": -4.39, "lower_mark_eV": -5.8, "upper_mark_eV": -3.2}, "Au 5d": {"electrons_per_atom": 9.7, "centre_eV": -5.02, "lower_mark_eV": -6.1, "upper_mark_eV": -3.1}, "Sb 5s": {"electrons_per_atom": 1.8, "centre_eV": -9.41, "lower_mark_eV": -10.8, "upper_mark_eV": -2.8}, "Sb 5p": {"electrons_per_atom": 3.6, "centre_eV": -3.35, "lower_mark_eV": -6.4, "upper_mark_eV": -0.5}}, "states_at_the_fermi_level_per_eV_per_atom": 0.33, "mean_states_per_eV_per_atom_in_ranges_from_the_fermi_level": {"−1.5 to 0 eV": 0.4, "−0.3 to 0 eV": 0.34, "0 to 0.3 eV": 0.33, "0 to 1.5 eV": 0.25}, "shares_at_the_fermi_level_percent": {"Sb 5p": 64, "Au 5d": 11, "Ag 4d": 8, "Sb 5s": 2, "the rest": 16}, "states_at_the_fermi_level_per_eV_per_atom_of_its_element": {"Ag 4d": 0.075, "Au 5d": 0.11, "Sb 5s": 0.017, "Sb 5p": 0.64}}, "structure": {"cell": {"a": 6.485}, "sites": [["Ag", "4a", 0, 0, 0], ["Au", "4c", 0.25, 0.25, 0.25], ["Sb", "4b", 0.5, 0.5, 0.5]], "relaxed_in": "r²SCAN", "starting_structure": "a calculated one from the Alexandria database"}, "ground_state": {"method": "r²SCAN", "program": "our DFT code", "energy_above_hull_meV_per_atom": 49, "magnetic_order": "none"}, "notes_on_the_results": {"notes": ["Within 1.5 eV of the Fermi level the density of states, per eV and atom and averaged over about 0.1 eV, is highest (0.48) at the lower end of that range. Within 1.5 eV of the Fermi level it is lowest (0.15) at +1.45 eV."]}, "run_times": {"this_property": ["Our DFT code, r²SCAN single point with density of states (3 atoms, 10×10×10 k-mesh, 18×18×18 k-mesh for the density of states): 19 s on 4 vCPUs (AMD EPYC)."]}}